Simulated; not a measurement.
{"formula": "RbBaAg2Te4", "space_group": "I4mm", "property": "Bader charges", "method": {"name": "r²SCAN+rVV10, with Bader's analysis of the density", "program": "our DFT code", "known_error": "In our tests on over 100 crystals, our DFT code's and VASP's mean charges of an element differed by 0.01 e in the median, and by about 0.3 e at most, in perchlorates, where our DFT code's match a calculation with all the electrons."}, "notes": ["Sites are numbered by element in the order of the structure's list, and are given only where an element's atoms differ by 0.05 e or more.", "A Bader charge is not an oxidation state: in a salt it's usually smaller, and in an alloy it also counts how the atoms share the space.", "Our own script averages the atoms' charges, and gives any maximum of the density on a bond between two like atoms of a non-metal or metalloid to those atoms.", "Electrons between the atoms, as in an electride, count as an atom's unless the density has a maximum there.", "The values leave out spin–orbit coupling."], "values": {"mean_charges_e": {"Rb": 0.78, "Ag": 0.11, "Ba": 1.34, "Te": -0.59}, "charges_of_unlike_sites_e": {"Te1": -0.89, "Te2": -0.66, "Te3": -0.4}, "mean_basin_volumes_Å3": {"Rb": 27.8, "Ag": 21.5, "Ba": 27.0, "Te": 39.0}}, "structure": {"cell": {"a": 4.543, "c": 24.607}, "sites": [["Rb", "2a", 0, 0, 0], ["Ag", "4b", 0, 0.5, 0.1351], ["Ba", "2a", 0, 0, 0.7635], ["Te", "2a", 0, 0, 0.2114], ["Te", "2a", 0, 0, 0.5671], ["Te", "4b", 0, 0.5, 0.3768]], "relaxed_in": "r²SCAN+rVV10", "starting_structure": "a calculated one, made by putting other elements into a structure from the Materials Project or the Crystallography Open Database and relaxing it with the learned potential PET-OMat"}, "ground_state": {"method": "r²SCAN+rVV10", "program": "our DFT code", "energy_above_hull_meV_per_atom": 0, "magnetic_order": "none"}, "notes_on_the_results": {"notes": ["The remaining notes are on the crystal's structure and ground state.", "Spin–orbit coupling takes the ground state's density of states at the Fermi level from 0.25 to 0.18 per eV per atom."]}, "run_times": {"this_property": ["Our DFT code, r²SCAN+rVV10 single point with Bader charges (8 atoms, 400 k-points): 27 s on 4 vCPUs (AMD EPYC)."]}}